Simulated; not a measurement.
{"formula": "BaCN2", "space_group": "R-3c", "property": "electric field gradients and quadrupole couplings", "method": {"name": "r²SCAN", "program": "dft", "known_error": "In our tests on 74 crystals, 83 quadrupole couplings of various elements lay typically 10% from the measured ones, and within 25% four times in five, though small ones can be far off."}, "notes": ["The gradients are for atoms at rest. Vzz is the tensor's principal value of largest size. A coupling is the size of eQVzz/h, for the isotope's tabulated quadrupole moment Q (Stone, IAEA, INDC(NDS)-0833, 2021).", "The remaining notes are on the crystal's structure and ground state.", "A real form can lie above another if it is made at high pressure or temperature. DFT can also misrank two forms, as r²SCAN puts rutile above anatase, and hcp Co above bcc.", "The gap in r²SCAN is typically 20 to 30% too narrow, by our tests."], "values": {"sites": {"Ba": {"Vzz_1e21_V_per_m2": 16.6, "asymmetry": 0.6, "isotope": "137Ba", "quadrupole_coupling_size_MHz": 94.7, "highest_NQR_line_MHz": 50.1}, "C": {"Vzz_1e21_V_per_m2": -3.92, "asymmetry": 0.08}, "N": {"Vzz_1e21_V_per_m2": -1.08, "asymmetry": 0.77, "Vzz_axis": "at 89° to its shortest bond (to C)", "isotope": "14N", "quadrupole_coupling_size_MHz": 0.532, "highest_NQR_line_MHz": 0.502}}}, "structure": {"cell": {"a": 14.879, "c": 7.522}, "sites": [["Ba", "18e", 0.2084, 0, 0.25], ["C", "18e", 0.783, 0, 0.25], ["N", "36f", 0.0465, 0.2392, 0.8931]], "relaxed_in": "r²SCAN", "starting_structure": "a calculated one from the Materials Project"}, "ground_state": {"method": "r²SCAN", "program": "dft", "energy_above_hull_meV_per_atom": 53, "magnetic_order": "none"}, "notes_on_the_results": {"notes": ["By Löwdin's projections, N's p orbital along the axis of Vzz holds 1.40 electrons, and the two across it 1.36 each on average. These counts move charge from anions to cations, so they compare only between sites with like neighbours, and to about 0.03 electron. In our tests an imbalance of under 0.2 electron followed the gradient poorly.", "The remaining notes are on the crystal's structure and ground state.", "The crystal lies 53 meV per atom above another structure of this formula, one from our own calculations in space group I4/mcm."]}, "run_times": {"this_property": ["r²SCAN single point with electric field gradients (24 atoms, 80 k-points): 27 s on 4 vCPUs (Intel Xeon).", "r²SCAN single point (24 atoms, 80 k-points): 17 s on 4 vCPUs (AMD EPYC).", "Together these used 2.9 vCPU-minutes."]}}